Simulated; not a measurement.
{"material": "Fm-3m HfN(100) on Pm-3m ScPt₃(100)", "family": "joints between two conductors", "design": {"substrate": "ScPt3", "film": "HfN", "fit": 1}, "method": "One abrupt interface between two stoichiometric slabs in vacuum, at 0 K, with the film strained to the substrate. Indices are on the axes of each space group's standard setting. Each crystal was relaxed beforehand in r²SCAN+rVV10 in VASP. The learned potential PET-MAD ranked its faces and endings, and with D3 chose the arrangement, and but for magnetic metals and some other magnets set the film's thinning and inner displacements and each slab's far face, which DFT holds as they are. r²SCAN+rVV10 in our DFT code (PAW, 480 eV, dipole correction) relaxed up to 6 Å on each side of the interface, and the same atoms of each slab alone, for up to three pairs of endings. The values are those of the pair with the highest work of separation less the cost of its two cuts, which is the potential's less what the bare slabs gain in DFT.", "check_against_measurements": {"summary": "The works were compared with published values for 30 pairs. The 6 pairs of solid elements, whose values rest on estimated surface energies, were 0.27 J/m² off (root mean square), but the 24 of a metal on a carbide, nitride or boride, mostly measured as liquid drops and then raised by 28% (the median by which the solid metals' calculated surface energies exceed their liquids' measured surface tensions), were 1.3 J/m² too high on average, and their differences hardly beat predicting none (1.15 against 1.26 J/m²). The work functions of 41 faces, nearly all of elements, were 0.31 eV off, and 0.11 eV too low on average. Works between other compounds, and the distance, are unchecked. About a fifth of the library was added after this comparison: most of its magnets, ordered alloys and semimetals, every crystal of over 24 atoms, and those with Pr, Nd or a noble gas.", "properties": {"work of separation": {"bar": "missed, with an error in a change of 1.18 J/m², against a bar of 0.45 and 1.44 for predicting no change", "least_change_taken_as_resolved": "1.45 J/m²"}, "contact potential": {"bar": "missed, with an error in a change of 0.41 eV, against a bar of 0.30 and 0.82 for predicting no change", "least_change_taken_as_resolved": "0.45 eV"}}}, "warnings": ["Nothing tests how far the two crystals would react in time, or whether this interface could be grown. Other faces, endings or oxygen contents can give very different values."], "substrate": {"formula": "ScPt3", "space_group": "Pm-3m", "lattice_lengths_A": [3.973, 3.973, 3.973], "face": "(100)", "cells_in_the_ending": 1, "outer_planes_before_relaxing": "Pt₂, ScPt at 2.0 Å", "on_the_relaxed_bare_face": "each element's outermost atom lies at a depth of 0.0 Å for Pt and 1.8 Å for Sc", "bare_work_function_eV": 5.27}, "film": {"formula": "HfN", "space_group": "Fm-3m", "lattice_lengths_A": [4.514, 4.514, 4.514], "face": "(100)", "cells_in_the_ending": 1, "outer_planes_before_relaxing": "HfN, HfN at 2.3 Å", "on_the_relaxed_bare_face": "each element's outermost atom lies at a depth of 0.0 Å for N and 0.1 Å for Hf", "note": "The lattice lengths are the unstrained crystal's, and the bare levels the strained film's.", "bare_work_function_eV": 2.32}, "fit": "8 cells of HfN(100) on 5 of ScPt₃(100), with [010] along [012], in 78.9 Å² and 156 atoms; the film is strained by −1.6% and −1.6% in the plane and +0.7% along its normal", "values": {"work_of_separation_J_per_m2": 3.79, "shortest_distance_across_A": 2.55, "contact_potential_eV": -2.96}, "standard_errors": {}, "definitions": {"work_of_separation_J_per_m2": "The energy to part the interface into two relaxed slabs, with the film still strained.", "shortest_distance_across_A": "The shortest distance between an atom of the substrate and one of the film.", "contact_potential_eV": "The film's work function less the substrate's, on the bare faces that join."}, "search": ["the learned potential PET-MAD, with D3's dispersion, relaxed 32 placings of 2 pairs of endings, and has a work of separation of 3.75 J/m² for this one", "ScPt₃ ends, before relaxing and in one cell of its face, in Pt₂, ScPt at 2.0 Å", "HfN ends, before relaxing and in one cell of its face, in HfN, HfN at 2.3 Å"], "other_endings": ["in the same DFT with ScPt₃ ending in ScPt, Pt₂ at 2.0 Å, which ranks 0.92 J/m² behind: contact potential −2.33 eV and work of separation 2.85 J/m², with a bare work function of 4.65 eV for ScPt₃ and Hf–Pt nearest across (its joined cell's furthest atom, of Hf, moved 0.32 Å)"], "bonding": "shortest distance across 2.55 Å (Hf–Pt, the film's atom first); contacts within 1.17 times their covalent radii and 0.7 Å of both atoms' shortest: Hf–Pt 22.8 per nm² at 2.55–3.00 Å", "structure": {"cell_A": [[3.973, 7.947, 0.0], [-7.947, 3.973, 0.0], [0.0, 0.0, 38.4]], "symbols": "Sc Pt Pt Pt Sc Pt Pt Pt Sc Pt Pt Pt Sc Pt Pt Pt Sc Pt Pt Pt Sc Pt Pt Pt Sc Pt Pt Pt Sc Pt Pt Pt Sc Pt Pt Pt Sc Pt Pt Pt Sc Pt Pt Pt Sc Pt Pt Pt Sc Pt Pt Pt Sc Pt Pt Pt Sc Pt Pt Pt Hf N Hf N Hf N Hf N Hf N Hf N Hf N Hf N Hf N Hf N Hf N Hf N Hf N Hf N Hf N Hf N Hf N Hf N Hf N Hf N Hf N Hf N Hf N Hf N Hf N Hf N Hf N Hf N Hf N Hf N Hf N Hf N Hf N Hf N Hf N Hf N Hf N Hf N Hf N Hf N Hf N Hf N Hf N Hf N Hf N Hf N Hf N Hf N", "substrate_atoms": 60, "positions_from_the_learned_potential_A": [[-3.97, 3.97, 7.15], [-1.99, 5.96, 7.22], [-3.97, 5.96, 9.17], [-1.99, 3.97, 9.17], [-3.98, 3.97, 11.16], [-1.99, 5.96, 11.17], [-3.97, 5.96, 13.12], [-1.99, 3.97, 13.15], [-4.0, 3.98, 15.11], [-1.99, 5.96, 15.11], [-3.98, 6.05, 17.15], [-1.98, 3.96, 17.03], [-3.97, 7.95, 7.15], [-1.99, 9.93, 7.22], [-3.97, 9.93, 9.17], [-1.99, 7.95, 9.17], [-3.98, 7.95, 11.16], [-1.99, 9.93, 11.17], [-3.97, 9.93, 13.15], [-1.99, 7.94, 13.13], [-4.0, 7.9, 15.11], [-1.98, 9.94, 15.11], [-3.97, 9.92, 17.03], [-1.98, 7.96, 17.1], [-3.97, 11.92, 7.15], [-5.96, 5.96, 7.22], [0.0, 1.99, 9.17], [-5.96, 3.97, 9.17], [3.97, 7.95, 11.16], [-5.96, 5.96, 11.17], [-0.0, 1.99, 13.12], [-5.97, 3.98, 13.13], [-0.02, 0.02, 15.12], [-5.96, 5.97, 15.1], [-0.01, 1.94, 17.09], [-5.91, 3.99, 17.1], [0.0, 3.97, 7.15], [1.98, 5.96, 7.22], [0.0, 5.96, 9.17], [1.99, 3.97, 9.17], [-0.0, 3.97, 11.16], [1.99, 5.96, 11.17], [0.0, 5.96, 13.13], [1.99, 3.98, 13.12], [0.04, 3.97, 15.12], [1.98, 5.98, 15.11], [-0.03, 6.0, 17.11], [1.9, 4.01, 17.14], [0.0, 7.95, 7.15], [-1.99, 1.99, 7.22], [0.0, 9.93, 9.17], [1.99, 7.95, 9.17], [-0.0, 7.95, 11.16], [-1.99, 1.99, 11.17], [-3.98, 1.99, 13.12], [1.99, 7.95, 13.12], [0.02, 7.97, 15.1], [-2.0, 1.98, 15.11], [-0.01, 9.94, 17.15], [1.98, 7.94, 17.17], [-7.15, 4.2, 31.03], [-1.19, 1.22, 31.25], [-1.19, 1.22, 28.86], [-7.15, 4.2, 28.88], [-7.15, 4.2, 26.6], [-1.19, 1.22, 26.6], [-1.19, 1.22, 24.34], [-7.15, 4.2, 24.34], [-7.15, 4.21, 22.05], [-1.19, 1.22, 21.99], [-1.2, 1.28, 19.47], [-7.18, 4.2, 19.9], [-5.16, 8.17, 31.03], [0.8, 5.19, 31.25], [0.8, 5.19, 28.86], [-5.16, 8.17, 28.88], [-5.17, 8.17, 26.6], [0.79, 5.19, 26.6], [0.8, 5.19, 24.34], [-5.16, 8.17, 24.34], [-5.17, 8.16, 22.05], [0.8, 5.19, 21.98], [0.81, 5.15, 19.5], [-5.14, 8.16, 19.89], [-2.18, 9.17, 31.03], [-4.17, 10.16, 31.25], [-4.17, 10.16, 28.86], [-2.18, 9.17, 28.88], [-2.19, 9.17, 26.6], [-4.17, 10.16, 26.6], [-4.17, 10.16, 24.34], [-2.19, 9.17, 24.34], [-2.18, 9.16, 22.05], [-4.17, 10.16, 21.99], [-4.19, 10.2, 19.58], [-2.18, 9.18, 19.91], [-3.17, 2.21, 31.03], [-5.16, 3.21, 31.25], [-5.17, 3.2, 28.86], [-3.18, 2.21, 28.88], [-3.18, 2.21, 26.6], [-5.17, 3.21, 26.6], [-5.17, 3.2, 24.34], [-3.18, 2.21, 24.34], [-3.19, 2.2, 22.05], [-5.17, 3.2, 21.99], [-5.16, 3.16, 19.5], [-3.16, 2.21, 19.89], [-4.17, 5.19, 31.03], [-6.15, 6.19, 31.25], [-6.16, 6.18, 28.86], [-4.17, 5.19, 28.88], [-4.17, 5.19, 26.6], [-6.16, 6.19, 26.6], [-6.16, 6.18, 24.35], [-4.17, 5.19, 24.34], [-4.18, 5.2, 22.06], [-6.16, 6.18, 22.01], [-6.14, 6.13, 19.27], [-4.18, 5.16, 19.89], [-1.19, 6.19, 31.03], [-3.17, 7.18, 31.25], [-3.18, 7.18, 28.86], [-1.19, 6.19, 28.88], [-1.19, 6.19, 26.6], [-3.18, 7.18, 26.6], [-3.18, 7.18, 24.34], [-1.19, 6.19, 24.34], [-1.19, 6.2, 22.05], [-3.18, 7.18, 21.99], [-3.18, 7.22, 19.48], [-1.21, 6.19, 19.91], [1.79, 7.18, 31.03], [-0.19, 8.17, 31.25], [-0.2, 8.17, 28.86], [1.79, 7.18, 28.88], [1.79, 7.18, 26.6], [-0.2, 8.17, 26.6], [-0.2, 8.17, 24.35], [1.79, 7.18, 24.34], [1.78, 7.19, 22.05], [-0.2, 8.17, 22.01], [-0.19, 8.12, 19.26], [1.77, 7.16, 19.89], [-0.19, 3.21, 31.03], [-2.18, 4.2, 31.25], [-2.19, 4.2, 28.86], [-0.2, 3.21, 28.88], [-0.2, 3.21, 26.6], [-2.19, 4.2, 26.6], [-2.19, 4.2, 24.34], [-0.2, 3.21, 24.34], [-0.19, 3.2, 22.05], [-2.19, 4.2, 21.99], [-2.2, 4.25, 19.59], [-0.19, 3.22, 19.9]], "relaxed_positions_A": [[-3.97, 3.97, 7.15], [-1.99, 5.96, 7.22], [-3.97, 5.96, 9.17], [-1.99, 3.97, 9.17], [-3.98, 3.97, 11.16], [-1.99, 5.96, 11.17], [-3.98, 5.97, 13.13], [-2.0, 3.98, 13.15], [-4.01, 4.01, 15.13], [-2.01, 5.97, 15.13], [-4.01, 6.08, 17.16], [-1.99, 3.97, 17.05], [-3.97, 7.95, 7.15], [-1.99, 9.93, 7.22], [-3.97, 9.93, 9.17], [-1.99, 7.95, 9.17], [-3.98, 7.95, 11.16], [-1.99, 9.93, 11.17], [-3.98, 9.94, 13.15], [-2.0, 7.95, 13.14], [-4.01, 7.93, 15.12], [-2.0, 9.96, 15.13], [-3.99, 9.97, 17.05], [-1.99, 8.0, 17.12], [-3.97, 11.92, 7.15], [-5.96, 5.96, 7.22], [0.0, 1.99, 9.17], [-5.96, 3.97, 9.17], [3.97, 7.95, 11.16], [-5.96, 5.96, 11.17], [-0.01, 2.0, 13.13], [-5.97, 3.98, 13.13], [-0.02, 0.04, 15.11], [-5.97, 5.98, 15.1], [-0.02, 1.95, 17.11], [-5.92, 4.03, 17.11], [0.0, 3.97, 7.15], [1.98, 5.96, 7.22], [0.0, 5.96, 9.17], [1.99, 3.97, 9.17], [-0.0, 3.97, 11.16], [1.99, 5.96, 11.17], [-0.01, 5.97, 13.14], [1.98, 3.99, 13.13], [0.02, 3.98, 15.11], [1.97, 5.99, 15.13], [-0.06, 6.03, 17.13], [1.86, 4.02, 17.15], [0.0, 7.95, 7.15], [-1.99, 1.99, 7.22], [0.0, 9.93, 9.17], [1.99, 7.95, 9.17], [-0.0, 7.95, 11.16], [-1.99, 1.99, 11.17], [-3.99, 2.0, 13.14], [1.98, 7.96, 13.13], [-0.01, 7.98, 15.08], [-2.01, 1.99, 15.12], [-0.02, 9.94, 17.15], [1.94, 7.96, 17.17], [-7.12, 4.16, 31.08], [-1.16, 1.18, 31.3], [-1.16, 1.18, 28.92], [-7.12, 4.16, 28.93], [-7.12, 4.16, 26.65], [-1.16, 1.18, 26.65], [-1.16, 1.18, 24.36], [-7.12, 4.17, 24.41], [-7.12, 4.17, 22.05], [-1.16, 1.18, 22.02], [-1.17, 1.22, 19.44], [-7.16, 4.17, 19.92], [-5.13, 8.14, 31.08], [0.83, 5.16, 31.3], [0.83, 5.15, 28.92], [-5.13, 8.14, 28.93], [-5.14, 8.14, 26.65], [0.82, 5.16, 26.65], [0.83, 5.16, 24.36], [-5.13, 8.13, 24.41], [-5.14, 8.13, 22.06], [0.83, 5.15, 22.02], [0.85, 5.13, 19.47], [-5.09, 8.12, 19.92], [-2.15, 9.13, 31.08], [-4.14, 10.12, 31.3], [-4.14, 10.12, 28.92], [-2.15, 9.13, 28.93], [-2.16, 9.13, 26.65], [-4.14, 10.12, 26.65], [-4.14, 10.12, 24.35], [-2.15, 9.13, 24.41], [-2.15, 9.12, 22.07], [-4.14, 10.12, 22.01], [-4.14, 10.14, 19.6], [-2.14, 9.14, 19.93], [-3.14, 2.18, 31.08], [-5.13, 3.17, 31.3], [-5.13, 3.17, 28.92], [-3.15, 2.18, 28.93], [-3.15, 2.18, 26.65], [-5.14, 3.17, 26.65], [-5.14, 3.17, 24.36], [-3.15, 2.17, 24.4], [-3.15, 2.17, 22.06], [-5.14, 3.17, 22.02], [-5.13, 3.12, 19.46], [-3.12, 2.16, 19.91], [-4.14, 5.16, 31.08], [-6.12, 6.15, 31.3], [-6.13, 6.15, 28.92], [-4.14, 5.16, 28.93], [-4.14, 5.16, 26.65], [-6.13, 6.15, 26.65], [-6.13, 6.15, 24.37], [-4.14, 5.15, 24.4], [-4.15, 5.16, 22.05], [-6.13, 6.15, 22.04], [-6.11, 6.11, 19.27], [-4.15, 5.11, 19.91], [-1.16, 6.15, 31.08], [-3.14, 7.14, 31.3], [-3.15, 7.14, 28.92], [-1.16, 6.15, 28.93], [-1.16, 6.15, 26.65], [-3.15, 7.14, 26.65], [-3.15, 7.14, 24.36], [-1.16, 6.15, 24.41], [-1.15, 6.16, 22.07], [-3.15, 7.14, 22.02], [-3.13, 7.15, 19.46], [-1.18, 6.15, 19.94], [1.82, 7.14, 31.08], [-0.16, 8.14, 31.3], [-0.17, 8.13, 28.92], [1.82, 7.14, 28.93], [1.82, 7.14, 26.65], [-0.17, 8.14, 26.65], [-0.17, 8.14, 24.37], [1.82, 7.14, 24.41], [1.81, 7.15, 22.06], [-0.17, 8.13, 22.04], [-0.16, 8.09, 19.26], [1.81, 7.12, 19.92], [-0.16, 3.17, 31.08], [-2.15, 4.16, 31.3], [-2.15, 4.16, 28.92], [-0.17, 3.17, 28.93], [-0.17, 3.17, 26.65], [-2.16, 4.16, 26.65], [-2.15, 4.16, 24.35], [-0.17, 3.17, 24.41], [-0.16, 3.16, 22.06], [-2.15, 4.16, 22.01], [-2.15, 4.18, 19.59], [-0.15, 3.2, 19.93]], "largest_force_eV_per_A": 0.034}, "run_times": ["structure search with the learned potential PET-MAD and D3 (156 atoms): 234 s on 16 vCPUs (AMD EPYC).", "r²SCAN+rVV10 relaxation of a slab in our DFT code, 4 runs (60 to 156 atoms): 37 to 841 s each on 16 vCPUs (AMD EPYC, Intel Xeon).", "r²SCAN+rVV10 single point of a slab in our DFT code, 4 runs (60 to 156 atoms): 29 to 674 s each on 16 vCPUs (AMD EPYC, Intel Xeon).", "r²SCAN+rVV10 relaxation of a slab in our DFT code (96 atoms): 935 s on 16 vCPUs (Intel Xeon).", "r²SCAN+rVV10 single point of a slab in our DFT code (96 atoms): 565 s on 16 vCPUs (AMD EPYC)."]}